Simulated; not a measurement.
{"material": "amorphous SiO₂/largely crystalline HfO₂ with an oxide layer of 75% Rb and 25% Ta", "family": "dipole layers between amorphous silica and largely crystalline hafnia", "design": {"dopant": "Ta", "codopant": "Rb", "share": 75}, "added_cations_1e14_per_cm2": {"Rb": 5.44, "Ta": 1.81}, "method": "Learned potentials made this structure. NEP89 quenched the two films, and PET-MAD relaxed them, and then, with every mass set to 25 u, melted the middle of the stack at 5000 K, held it at 3200 K for 4.5 ps, cooled it to 1400 K in 9 ps and then to 100 K, and relaxed it. r²SCAN at 500 eV (PAW, Γ point, dipole correction) then relaxed it for up to 12 steps, towards 0.12 eV/Å. Atoms tagged 0 stayed where the potentials put them, and those tagged 2 moved as one body. The undoped stacks' and crystalline oxides' values were calculated beforehand in the DFT code, with the same PAW files. A threshold shift is the vacuum step of a blank, which is the same stack with a layer of HfO₂, less this stack's.", "check_against_measurements": "This method missed its check: for six elements, differences between mean shifts were 0.32 V off, where 0.25 was allowed and predicting no change gives 0.44. That supports a large change's direction, and not its size. The other quantities are unchecked. No measured shift was compared for Rb.", "limits": "There is no silicon channel, gate metal or fixed charge, and the layer was put at the interface by hand. The potentials have no explicit long-range electrostatics. PET-MAD's energies favour large dipoles more than r²SCAN's do, so it probably exaggerates differences between layers. The slab's free faces can set its gap. The melt's height is fixed by an assumed volume for each oxide, which the added thickness mostly repeats.", "note": "This is one small glass. Its step scatters from glass to glass by 0.6 to 1.2 V, depending on the layer, so only the mean of many is a prediction. A state's shares are as the DFT code divides it among the atoms, and another division would give other shares.", "zero_of_the_shifts": "The blank only adds HfO₂ to HfO₂, which should shift nothing, yet its vacuum step lies 0.26 ± 0.05 V from that of the stack with no layer, for an unknown cause. So the zero of these shifts is unsure by about that much, and those from the blank were mostly more negative than the measured ones.", "threshold_shift_of_all_cells_V": {"mean": -1.514, "standard_error": 0.102, "cells": 122, "mean_from_the_stack_with_no_layer": -1.242}, "r2SCAN": {"vacuum_step_hafnia_less_silica_eV": 0.829, "slab_gap_eV": 3.429, "highest_filled_state_shares": {"Si": 0.0, "O": 0.95, "Hf": 0.04, "Rb": 0.01, "Ta": 0.0}, "lowest_empty_state_shares": {"Si": 0.3, "O": 0.67, "Hf": 0.0, "Rb": 0.02, "Ta": 0.0}, "threshold_shift_V": -2.096, "largest_force_left_eV_per_angstrom": 0.097, "dopants": {"Rb": {"effective_coordination_number": 5.31, "oxygen_bond_angstrom": 2.939, "share_of_its_oxygens_on_Si": 0.42, "share_of_its_oxygens_on_Hf": 0.54}, "Ta": {"effective_coordination_number": 4.45, "oxygen_bond_angstrom": 1.921, "share_of_its_oxygens_on_Si": 0.2, "share_of_its_oxygens_on_Hf": 0.7}}, "Si_O_Si_bridges": 47, "oxygens_on_one_Si": 3, "O_O_bonds": 0}, "structure_from_the_learned_potentials": {"cell_angstrom": [10.5, 10.5, 30.0], "elements": "Si O Si O O O O O O Si O O Si O O O Si O O O Si O O O Si O O O O O Si O Si Si Si Si Si Si O O O O O Si Si O O O Si O O Si O Si Si O O Si O Si O O O O Si O O O O O Si O O O O Hf O O O O Hf O O Hf O Hf Hf O O O O O Hf O Hf O Hf O Hf Hf Hf O Hf O Hf O Hf O Hf O O Hf O O Hf O Hf O O O O O O Hf Hf Hf Hf O O O O Hf O O O O O O O O O Hf O O Rb Rb O O Ta Rb O Rb O O O Ta Rb Rb O O", "tags": "1101011001111011100000001111101011110001110010010010100110011011100100011222211212221212111121121112121222112221121122111211122112222222111122121111111111111111", "positions_angstrom": [[7.735, 4.156, 13.578], [9.085, 3.263, 14.065], [9.562, 9.841, 6.775], [9.891, 7.355, 11.933], [8.583, 8.67, 6.167], [1.708, 1.635, 12.346], [3.773, 2.723, 11.154], [3.155, 3.699, 8.33], [9.185, 4.072, 6.07], [3.44, 5.389, 11.791], [2.279, 0.074, 10.313], [0.378, 9.842, 11.984], [7.664, 8.546, 9.918], [2.905, 9.26, 8.063], [3.858, 8.514, 10.459], [6.043, 3.499, 10.258], [2.58, 9.113, 9.649], [1.441, 1.63, 7.766], [7.373, 2.01, 6.25], [2.531, 6.176, 7.78], [7.741, 3.559, 6.701], [5.068, 5.57, 8.06], [2.299, 7.861, 5.84], [6.284, 1.317, 8.521], [1.833, 0.084, 11.886], [1.323, 2.973, 10.088], [9.235, 8.988, 10.025], [4.764, 4.624, 12.32], [7.433, 10.33, 12.783], [8.574, 0.166, 7.792], [6.659, 9.106, 13.62], [7.752, 3.458, 8.357], [3.893, 8.398, 12.092], [6.973, 2.485, 9.441], [5.344, 3.086, 11.71], [6.919, 0.543, 11.405], [7.122, 0.737, 7.265], [2.515, 6.272, 6.162], [0.587, 4.054, 7.786], [2.88, 9.581, 12.686], [5.579, 1.361, 11.756], [3.445, 5.604, 10.173], [2.121, 0.061, 5.862], [1.067, 1.28, 6.197], [8.322, 6.972, 12.312], [4.037, 5.784, 5.686], [10.129, 0.573, 5.862], [1.259, 8.208, 10.098], [3.575, 5.255, 8.614], [0.416, 9.106, 7.287], [6.653, 3.226, 12.85], [7.108, 8.424, 6.866], [8.255, 5.378, 12.604], [5.492, 5.781, 6.499], [1.964, 9.177, 6.737], [6.731, 9.777, 10.367], [5.34, 8.619, 12.731], [1.657, 3.068, 8.502], [7.347, 8.009, 8.425], [2.235, 2.922, 11.471], [7.503, 7.265, 10.925], [6.373, 9.893, 6.707], [3.356, 6.884, 12.472], [2.112, 4.436, 12.122], [10.453, 8.599, 11.015], [0.985, 2.749, 5.488], [1.237, 5.369, 5.614], [7.861, 1.64, 10.555], [6.233, 7.219, 6.233], [6.572, 4.59, 6.173], [0.334, 4.105, 6.185], [7.73, 7.835, 13.528], [6.265, 9.456, 15.093], [2.338, 8.196, 22.692], [0.575, 3.263, 24.507], [4.086, 7.082, 22.978], [5.832, 5.676, 22.493], [0.661, 9.624, 20.632], [7.587, 1.595, 20.81], [7.591, 0.456, 24.444], [5.862, 0.007, 20.312], [4.082, 3.267, 24.505], [0.581, 0.454, 24.45], [4.08, 1.832, 22.98], [2.086, 4.795, 15.894], [0.586, 7.08, 22.985], [0.37, 2.914, 19.31], [7.578, 3.266, 24.503], [7.854, 2.766, 16.948], [9.691, 5.47, 16.194], [10.057, 6.521, 18.634], [2.287, 1.967, 18.715], [9.329, 4.415, 24.08], [0.989, 7.945, 16.859], [9.271, 10.492, 20.337], [2.325, 0.419, 22.495], [0.678, 8.306, 19.019], [6.191, 3.946, 19.384], [4.001, 8.19, 19.268], [2.328, 4.414, 24.08], [2.348, 0.305, 20.358], [5.83, 2.947, 22.685], [9.459, 5.683, 20.366], [4.079, 5.706, 24.446], [0.576, 1.829, 22.978], [4.093, 8.515, 24.507], [0.917, 6.018, 17.111], [0.618, 6.956, 20.843], [5.832, 4.416, 24.074], [7.586, 8.515, 24.505], [5.837, 8.199, 22.683], [5.695, 5.673, 20.283], [9.407, 1.466, 18.9], [9.33, 5.675, 22.499], [2.218, 5.513, 20.334], [4.096, 3.334, 17.233], [9.34, 9.668, 24.076], [9.34, 8.197, 22.692], [4.021, 9.552, 20.788], [4.062, 1.585, 20.771], [7.581, 6.408, 20.709], [0.591, 8.512, 24.512], [2.416, 9.493, 18.741], [7.63, 2.55, 18.995], [4.379, 2.811, 19.157], [7.582, 1.831, 22.974], [5.839, 9.664, 24.075], [0.577, 4.349, 20.762], [4.011, 6.858, 20.885], [5.834, 0.423, 22.493], [7.578, 5.708, 24.452], [7.586, 7.082, 22.979], [4.083, 0.456, 24.448], [2.328, 2.943, 22.695], [9.335, 0.422, 22.488], [2.323, 5.671, 22.497], [9.034, 4.021, 19.296], [7.553, 9.518, 20.519], [2.362, 6.837, 18.773], [0.694, 1.643, 20.84], [0.58, 5.704, 24.457], [2.338, 9.665, 24.08], [9.563, 9.34, 18.656], [9.329, 2.95, 22.686], [7.522, 7.966, 17.451], [5.768, 1.713, 15.411], [5.428, 9.378, 18.665], [3.886, 4.382, 20.301], [9.084, 3.745, 15.933], [3.367, 9.598, 15.873], [1.573, 4.436, 18.465], [10.195, 0.079, 16.187], [0.125, 2.93, 16.838], [2.399, 1.721, 15.626], [7.328, 4.631, 15.063], [2.252, 3.097, 16.76], [4.85, 5.675, 15.756], [9.657, 4.812, 10.183], [5.879, 1.458, 18.765], [5.304, 6.672, 18.658]]}, "structure_after_r2SCAN": {"cell_angstrom": [10.5, 10.5, 30.0], "elements": "Si O Si O O O O O O Si O O Si O O O Si O O O Si O O O Si O O O O O Si O Si Si Si Si Si Si O O O O O Si Si O O O Si O O Si O Si Si O O Si O Si O O O O Si O O O O O Si O O O O Hf O O O O Hf O O Hf O Hf Hf O O O O O Hf O Hf O Hf O Hf Hf Hf O Hf O Hf O Hf O Hf O O Hf O O Hf O Hf O O O O O O Hf Hf Hf Hf O O O O Hf O O O O O O O O O Hf O O Rb Rb O O Ta Rb O Rb O O O Ta Rb Rb O O", "tags": "1101011001111011100000001111101011110001110010010010100110011011100100011222211212221212111121121112121222112221121122111211122112222222111122121111111111111111", "positions_angstrom": [[7.698, 4.224, 13.464], [9.078, 3.397, 13.927], [9.562, 9.841, 6.775], [9.863, 7.386, 11.897], [8.583, 8.67, 6.167], [1.666, 1.651, 12.322], [3.737, 2.723, 11.152], [3.155, 3.699, 8.33], [9.185, 4.072, 6.07], [3.411, 5.414, 11.783], [2.253, 0.093, 10.279], [0.361, 9.863, 11.953], [7.657, 8.595, 9.899], [2.905, 9.26, 8.063], [3.851, 8.533, 10.441], [5.979, 3.512, 10.2], [2.57, 9.125, 9.646], [1.441, 1.63, 7.766], [7.373, 2.01, 6.25], [2.531, 6.176, 7.78], [7.741, 3.559, 6.701], [5.068, 5.57, 8.06], [2.299, 7.861, 5.84], [6.284, 1.317, 8.521], [1.811, 0.109, 11.853], [1.309, 2.992, 10.078], [9.233, 9.023, 9.986], [4.736, 4.642, 12.274], [7.444, 10.337, 12.708], [8.574, 0.166, 7.792], [6.645, 9.155, 13.58], [7.752, 3.458, 8.357], [3.882, 8.421, 12.072], [6.948, 2.502, 9.434], [5.313, 3.109, 11.674], [6.906, 0.575, 11.365], [7.122, 0.737, 7.265], [2.515, 6.272, 6.162], [0.587, 4.054, 7.786], [2.868, 9.613, 12.643], [5.56, 1.378, 11.699], [3.409, 5.621, 10.159], [2.121, 0.061, 5.862], [1.067, 1.28, 6.197], [8.289, 7.016, 12.275], [4.037, 5.784, 5.686], [10.129, 0.573, 5.862], [1.243, 8.223, 10.076], [3.575, 5.255, 8.614], [0.416, 9.106, 7.287], [6.634, 3.25, 12.768], [7.108, 8.424, 6.866], [8.204, 5.418, 12.444], [5.492, 5.781, 6.499], [1.964, 9.177, 6.737], [6.723, 9.833, 10.296], [5.332, 8.654, 12.688], [1.657, 3.068, 8.502], [7.347, 8.009, 8.425], [2.209, 2.946, 11.475], [7.468, 7.337, 10.902], [6.373, 9.893, 6.707], [3.337, 6.914, 12.445], [2.084, 4.461, 12.109], [10.436, 8.623, 10.99], [0.985, 2.749, 5.488], [1.237, 5.369, 5.614], [7.854, 1.682, 10.538], [6.233, 7.219, 6.233], [6.572, 4.59, 6.173], [0.334, 4.105, 6.185], [7.699, 7.868, 13.498], [6.239, 9.566, 15.026], [2.322, 8.583, 22.466], [0.558, 3.65, 24.281], [4.07, 7.469, 22.752], [5.816, 6.063, 22.267], [0.648, 10.002, 20.422], [7.57, 1.964, 20.596], [7.575, 0.843, 24.218], [5.836, 0.393, 20.087], [4.066, 3.654, 24.279], [0.565, 0.84, 24.223], [4.064, 2.218, 22.754], [2.08, 5.154, 15.671], [0.57, 7.466, 22.759], [0.369, 3.29, 19.094], [7.562, 3.652, 24.277], [7.868, 3.049, 16.781], [9.678, 5.744, 15.992], [10.044, 6.907, 18.404], [2.288, 2.361, 18.478], [9.313, 4.802, 23.854], [0.969, 8.315, 16.617], [9.254, 10.876, 20.13], [2.309, 0.806, 22.269], [0.664, 8.69, 18.814], [6.18, 4.332, 19.185], [3.982, 8.575, 19.048], [2.312, 4.801, 23.854], [2.332, 0.685, 20.147], [5.814, 3.334, 22.459], [9.446, 6.06, 20.136], [4.063, 6.093, 24.22], [0.56, 2.216, 22.752], [4.077, 8.901, 24.281], [0.9, 6.396, 16.89], [0.602, 7.339, 20.607], [5.815, 4.803, 23.848], [7.57, 8.902, 24.278], [5.821, 8.586, 22.457], [5.673, 6.055, 20.076], [9.401, 1.853, 18.714], [9.313, 6.062, 22.273], [2.204, 5.901, 20.12], [4.102, 3.745, 17.041], [9.323, 10.054, 23.85], [9.324, 8.584, 22.465], [4.008, 9.926, 20.57], [4.046, 1.963, 20.547], [7.567, 6.777, 20.463], [0.575, 8.899, 24.286], [2.392, 9.882, 18.524], [7.622, 2.938, 18.818], [4.377, 3.202, 18.964], [7.566, 2.218, 22.748], [5.823, 10.051, 23.849], [0.566, 4.732, 20.531], [3.987, 7.245, 20.659], [5.818, 0.809, 22.267], [7.561, 6.095, 24.226], [7.57, 7.469, 22.753], [4.067, 0.843, 24.222], [2.312, 3.33, 22.469], [9.319, 0.809, 22.262], [2.307, 6.058, 22.271], [9.023, 4.41, 19.055], [7.531, 9.903, 20.266], [2.346, 7.214, 18.534], [0.701, 2.028, 20.616], [0.564, 6.091, 24.231], [2.322, 10.052, 23.854], [9.566, 9.732, 18.436], [9.312, 3.336, 22.46], [7.526, 8.297, 17.395], [5.706, 1.871, 15.454], [5.385, 9.778, 18.422], [3.863, 4.773, 20.082], [9.111, 4.0, 15.774], [3.264, 9.901, 15.759], [1.547, 4.813, 18.219], [10.102, 0.384, 15.998], [0.159, 3.201, 16.617], [2.519, 2.096, 15.397], [7.298, 4.816, 14.892], [2.275, 3.463, 16.538], [4.958, 6.045, 15.732], [9.683, 4.889, 10.163], [5.867, 1.85, 18.547], [5.278, 7.043, 18.444]]}, "run_times": ["melt and quench of 2 cells with the learned potential PET-MAD, 64 runs (160 atoms): 2,483 to 6,581 s each on 4 vCPUs (AMD EPYC, Intel Xeon).", "r²SCAN relaxation, 122 runs (160 atoms): 119 to 1,539 s each on 16 vCPUs (AMD EPYC, Intel Xeon).", "HSE06 single point, 3 runs (160 atoms): 380 to 467 s each on 16 vCPUs (AMD EPYC)."]}